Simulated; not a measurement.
{"formula": "Y3Cu2Ga9", "space_group": "Immm", "property": "electric field gradients and quadrupole couplings", "method": {"name": "r²SCAN", "program": "dft", "known_error": "In our tests on 74 crystals, 83 quadrupole couplings of various elements lay typically 10% from the measured ones, and within 25% four times in five, though small ones can be far off."}, "notes": ["The gradients are for atoms at rest. Vzz is the tensor's principal value of largest size. A coupling is the size of eQVzz/h, for the isotope's tabulated quadrupole moment Q (Stone, IAEA, INDC(NDS)-0833, 2021). A site's number counts its element's sites in the structure's order."], "caution": "Some of these results are doubtful; see the notes after them.", "structure": {"cell": {"a": 4.148, "b": 9.889, "c": 12.143}, "sites": [["Y", "2a", 0, 0, 0], ["Y", "4i", 0, 0, 0.3199], ["Cu", "4h", 0, 0.2221, 0.5], ["Ga", "2d", 0.5, 0, 0.5], ["Ga", "8l", 0, 0.2776, 0.1301], ["Ga", "8l", 0, 0.3719, 0.3374]], "relaxed_in": "r²SCAN", "starting_structure": "a calculated one from the Materials Project"}, "values": {"sites": {"Y1": {"Vzz_1e21_V_per_m2": 1.67, "asymmetry": 0.6}, "Y2": {"Vzz_1e21_V_per_m2": 3.17, "asymmetry": 0.83}, "Cu": {"Vzz_1e21_V_per_m2": -1.1, "asymmetry": 0.32, "Vzz_axis": "along b", "isotope": "63Cu", "quadrupole_coupling_size_MHz": 5.85, "highest_NQR_line_MHz": 2.98}, "Ga1": {"Vzz_1e21_V_per_m2": 6.1, "asymmetry": 0.56, "isotope": "69Ga", "quadrupole_coupling_size_MHz": 25.2, "highest_NQR_line_MHz": 13.3}, "Ga2": {"Vzz_1e21_V_per_m2": 5.3, "asymmetry": 0.15, "isotope": "69Ga", "quadrupole_coupling_size_MHz": 21.9, "highest_NQR_line_MHz": 11.0}, "Ga3": {"Vzz_1e21_V_per_m2": 3.13, "asymmetry": 0.25, "isotope": "69Ga", "quadrupole_coupling_size_MHz": 12.9, "highest_NQR_line_MHz": 6.54}}}, "ground_state": {"method": "r²SCAN", "program": "dft", "energy_above_hull_meV_per_atom": 18, "magnetic_order": "none"}, "notes_on_the_results": {"notes": ["At Cu, a coarser mesh of k-points changes the gradient by 11%.", "By Löwdin's projections, Cu's d orbitals hold 9.69 electrons, and dxy + dx²−y² − (dxz + dyz)/2 − dz² is −0.03, with z along the axis of Vzz. These counts move charge from anions to cations, so they compare only between sites with like neighbours, and to about 0.03 electron. A positive imbalance makes Vzz more positive, but uneven p orbitals, which aren't counted, often outweigh it.", "At Y1, Y2, Ga1, Ga2 and Ga3, a coarser mesh of k-points may change the gradient by up to a quarter, or by 0.04 × 10²¹ V/m² where it is small.", "Where the asymmetry is near 1, Vzz's sign and axis say little."]}, "run_times": {"this_property": ["r²SCAN single point with electric field gradients, 2 runs (14 atoms): 12 s (375 k-points) and 27 s (768 k-points) on 16 vCPUs (AMD EPYC).", "r²SCAN single point (14 atoms, 375 k-points): 18 s on 16 vCPUs (AMD EPYC).", "Together these used 15 vCPU-minutes."]}}